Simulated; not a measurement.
{"formula": "Ta4Nb4W", "space_group": "I4/mmm", "property": "optical response and colour of a metal", "method": {"name": "r²SCAN", "program": "dft", "known_error": "In our tests on 21 metals, its reflectance near 633 nm missed the measured one by 4 percentage points in the median, but by 19 to 28 in copper, TiN and AuAl₂, and in an earlier test by 38 in VN."}, "notes": ["The spectrum is that of independent particles, without local fields or spin–orbit coupling. The free electrons' damping isn't calculated, but taken as 0.1 eV. The transitions between bands are smeared by 0.1 eV, and their lifetimes, which would smooth peaks and dips, are left out.", "A reflectance is a flat surface's at normal incidence, and the colour is that of its mirror reflection in daylight. They and ε are means over polarisations. The film is free-standing and has that mean ε, and the sunlight is AM1.5G. The sphere is far smaller than the wavelength, and a value for a range is a mean over photon energy. The dip is the lowest clear local minimum from 390 to 750 nm, and its place is only rough.", "The lowest plasmon is taken as the first energy at which ε₁ rises through zero with an ε₂ under 2, or under 5 if that zero is sharp. The strongest peak of energy loss can lie far higher. Over 8 eV ε₁ often grazes zero, so the plasmon can be many eV wide, and another zero could have counted. Its energy hasn't been tested against measurement."], "structure": {"cell": {"a": 9.878, "c": 3.273}, "sites": [["Ta", "8h", 0.3377, 0.3377, 0], ["Nb", "8i", 0.3344, 0, 0], ["W", "2a", 0, 0, 0]], "relaxed_in": "r²SCAN", "starting_structure": "a calculated one from the Alexandria database"}, "values": {"unscreened_plasma_energy_of_free_electrons_eV": 6.64, "least_unscreened_plasma_energy_over_polarisations_eV": 5.85, "polarisation_of_plasmon_and_onset": "along c", "lowest_plasmon_eV": 13.88, "interband_onset_eV": null, "reflectance_percent": {"450 nm": 50, "550 nm": 48, "633 nm": 51, "650 nm": 52}, "permittivity_at_633_nm": {"ε1": -1.7, "ε2": 15}, "dip_in_reflectance": {"wavelength_nm": 570, "reflectance_percent": 48}, "interband_ε2": {"0.5 eV": 129, "0.75 eV": 40, "1 eV": 15, "1.25 eV": 11, "1.5 eV": 12, "2 eV": 14, "3 eV": 19, "5 eV": 21}, "plasmonic_quality_−ε1/ε2_at_633_nm": 0.11, "colour_CIELAB": {"L*": 75, "a*": 2, "b*": -2, "C*": 2}, "sunlight_absorbed_by_an_opaque_piece_percent": 33, "daylight_through_a_10_nm_film_percent": 27, "width_of_hyperbolic_range_eV": 0.0, "absorption_of_a_small_sphere_in_water_um2_per_um3": {"400 to 700 nm": 14, "700 to 1350 nm": 4.9}, "mean_interband_ε2_from_800_to_2500_nm": 31}, "ground_state": {"method": "r²SCAN", "program": "dft", "energy_above_hull_meV_per_atom": 3, "magnetic_order": "none"}, "notes_on_the_results": {"notes": ["The free electrons' plasma energy is 6.64 eV (5.9 across c and 8.0 along c). The plasmon is given for light polarised along c, where the crystal conducts best. That polarisation's ε₁ first rises through zero at 2.00 eV, but with an ε₂ of 15 that is too damped to count as a plasmon. The lowest zero that is sharp, or has little loss, is the plasmon at 13.88 eV.", "Up to 8 eV, the mean ε₂ of the transitions between bands has local peaks of 19 at 3.0 eV and 22 at 5.1 eV. For light polarised along c, the ε₂ of the transitions between bands is already over 1 at 0.3 eV, the lowest energy that is looked at, so no onset is given. A clear window, in which it stays under 1 just above the plasmon, is looked for only where the plasmon lies under 5 eV.", "The absorption of a small sphere of it in water has no strong, clear peak between 0.5 and 5 eV. The sphere's plasmon needs ε₁ near −3.5 and a small ε₂.", "From 2.00 eV to 2.08 eV, ε₁ is negative for one polarisation and positive for another. But to count as hyperbolic it has to be larger in size than ε₂ in both, and no such range is 0.05 eV wide. Within that stretch it comes nearest at 2.04 eV, where ε is −0.74 + 15i across c and 0.65 + 16i along c."]}, "run_times": {"this_property": ["r²SCAN single point with independent-particle optics (9 atoms, 375 k-points, 155 bands, k·p interpolation between the k-points): 2.7 min on 4 vCPUs (AMD EPYC)."]}}